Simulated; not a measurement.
{"formula": "MgTi2(PO4)3", "space_group": "R-3c", "property": "magnetic ground state among collinear orders", "method": {"name": "r²SCAN", "program": "dft", "known_error": "On insulators without a U in our tests, it told rightly whether a magnet has a net moment or is an antiferromagnet in 124 of 135, missed measured ordered moments by 0.4 μB on average, and gave an order to 9 of 22 that really have none. Its competing phases and elements may have used any of our builds. Put on one zero, their energies agreed within 0.13 meV per atom in nine of ten, but about one magnetic run in fifty ended in another state."}, "notes": ["The moments are spins alone, and a site's is that within a sphere whose radius is about 0.4 of its atom's shortest bond."], "caution": "Some of these results are doubtful; see the notes after them.", "structure": {"cell": {"a": 8.594, "c": 20.466}, "sites": [["Mg", "6b", 0, 0, 0], ["Ti", "12c", 0, 0, 0.1441], ["P", "18e", 0.2962, 0, 0.25], ["O", "36f", 0.0085, 0.198, 0.3109], ["O", "36f", 0.0169, 0.183, 0.9252]], "relaxed_in": "r²SCAN", "starting_structure": "a calculated one from the Materials Project"}, "values": {"magnetic_order": "ferromagnetic", "kind_of_order_is_decided_in_this_method": false, "net_moment_μB_per_formula_unit": 1.0, "magnetisation_T": 0.053, "site_moments_μB": {"Ti": 0.36}, "list_of_orders": [{"order": "parallel spins", "energy_meV_per_magnetic_atom": 0}, {"order": "spins opposed in none of the Ti–Ti pairs at 4.34 Å and 1/3 at 5.05 Å", "energy_meV_per_magnetic_atom": 0.4}, {"order": "spins opposed in none of the Ti–Ti pairs at 4.34 Å and 2/3 at 5.05 Å", "energy_meV_per_magnetic_atom": 0.4}, {"order": "spins opposed in none of the Ti–Ti pairs at 4.34 Å and all at 5.05 Å", "energy_meV_per_magnetic_atom": 0.4}, {"order": "spins opposed in all of the Ti–Ti pairs at 4.34 Å and none at 5.05 Å", "energy_meV_per_magnetic_atom": 68}]}, "ground_state": {"method": "r²SCAN", "program": "dft", "energy_above_hull_meV_per_atom": 9}, "notes_on_the_results": {"notes": ["By their coarse meshes of k-points, the list's energies can be several meV off.", "The magnetic order is undecided, since the lowest states are too close to rank with confidence. One of them has opposed spins and no net moment, and the values are for another.", "This is the lowest state found from 14 collinear starts. The list's distances and energies, per Ti, are from rougher runs with fewer k-points, on the structure relaxed from parallel spins. The gap depends on the order: in r²SCAN and on the same k-points, another state, with opposed spins and no net moment, has a gap that is 0.05 eV wider. In the rougher runs, an opposed order at +0.4 meV per Ti has a gap in r²SCAN that is 0.11 eV wider than parallel spins'. The list leaves out further states, from +0.5 up.", "Without a U, the gap in r²SCAN of a compound with moments on an open d shell can be several times too narrow."]}}